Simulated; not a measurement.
{"formula": "La4ScAg", "space_group": "P4/mmm", "property": "Bader charges", "method": {"name": "r²SCAN, with Bader's analysis of the density", "program": "our DFT code", "known_error": "In our tests on over 100 crystals, our DFT code's and VASP's mean charges of an element differed by 0.01 e in the median, and by about 0.3 e at most, in perchlorates, where our DFT code's match a calculation with all the electrons."}, "notes": ["Sites are numbered by element in the order of the structure's list, and are given only where an element's atoms differ by 0.05 e or more.", "A Bader charge is not an oxidation state: in a salt it's usually smaller, and in an alloy it also counts how the atoms share the space.", "Our own script averages the atoms' charges, and gives any maximum of the density on a bond between two like atoms of a non-metal or metalloid to those atoms.", "The remaining notes are on the crystal's structure and ground state.", "r²SCAN can give a metal moments that are too large, or that the real one lacks, and can choose the wrong order."], "caution": "Some of these results are doubtful; see the notes after them.", "values": {"mean_charges_e": null}, "structure": {"cell": {"a": 3.758, "c": 13.872}, "sites": [["La", "2g", 0, 0, 0.3602], ["La", "2h", 0.5, 0.5, 0.1692], ["Sc", "1a", 0, 0, 0], ["Ag", "1d", 0.5, 0.5, 0.5]], "relaxed_in": "r²SCAN", "starting_structure": "a calculated one from the Alexandria database"}, "ground_state": {"method": "r²SCAN", "program": "our DFT code", "energy_above_hull_meV_per_atom": 39, "magnetic_order": "ferrimagnetic"}, "notes_on_the_results": {"notes": ["A run for this analysis departs from the ground state's: the energy differs by over 25 meV per atom and a moment differs by 0.80 μB. So one of the two isn't converged, or they are in different states. For that reason its figures, which follow, don't count as the crystal's values.", "Bader charges, in e, as each element's mean: La +0.40, Sc −0.27 and Ag −1.32.", "Where an element's atoms differ, their charges by site are: La1 +0.68 and La2 +0.12.", "The atoms' regions have mean volumes, in Å³, of: La 33.2, Sc 32.1 and Ag 31.0."]}, "run_times": {"this_property": ["Our DFT code, r²SCAN single point with Bader charges, 2 runs (6 atoms, 484 k-points, spin-polarised): 98 s to 2.2 min each on 4 vCPUs (AMD EPYC)."]}}